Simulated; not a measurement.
{"formula": "Ba3Cu2O4F2", "space_group": "I4/mmm", "property": "relaxed structure and formation energy", "method": {"name": "r²SCAN+U (U = 3 eV on Cu)", "program": "dft", "known_error": "On oxides, oxysalts and halides of mono- and divalent Cu in our tests, each left out of the fit of its elements' energies, it missed measured formation enthalpies by 0.02 eV per atom on average. Its competing phases and elements may have used any of our builds. Put on one zero, their energies agreed within 0.13 meV per atom in nine of ten, but about one magnetic run in fifty ended in another state."}, "notes": ["A learned potential took the relaxation's first steps, and DFT finished it. No distortion of lower symmetry was looked for, except any that an order of spins or orbitals brings, so the crystal may be unstable against one.", "The hull is built from a list of measured and predicted phases of these elements, in the same method. Most of those were relaxed by a learned potential and then loosely by DFT, which in a few left the potential's cell as it was.", "The energies of the metals with a U, and of O₂, F₂ and Cl₂, each have a shift that is fitted to measured formation enthalpies.", "A label such as Ba1 counts that element's sites, in the structure's order.", "The formation energy is relative to bcc Ba, Cu's fitted energy, O₂'s fitted energy and F₂'s fitted energy.", "Our list of phases has no other structure of this formula, so none was compared.", "Its gap is called direct or indirect in the zone of the magnetic cell, which is twice as large as the crystal's primitive cell and folds its bands.", "In our tests on ten oxides and oxychlorides of divalent Cu, the gap in r²SCAN with a U missed measured ones by 0.4 eV on average, and was from 1.0 too narrow to 0.4 too wide.", "r²SCAN+U can choose the wrong magnetic order, or give one to a crystal that really has none."], "caution": "Some of these results are doubtful; see the notes after them.", "structure": {"cell": {"a": 3.957, "c": 22.039}, "sites": [["Ba", "2a", 0, 0, 0], ["Ba", "4e", 0, 0, 0.1704], ["Cu", "4e", 0, 0, 0.4129], ["O", "8g", 0, 0.5, 0.0873], ["F", "4e", 0, 0, 0.2948]], "relaxed_in": "r²SCAN+U (U = 3 eV on Cu)", "before_relaxation": {"source": "a calculated one from the Alexandria database", "space_group": "I4/mmm", "cell": {"a": 3.989, "c": 22.486}, "sites": [["Ba", "2a", 0, 0, 0], ["Ba", "4e", 0, 0, 0.1704], ["Cu", "4e", 0, 0, 0.4145], ["O", "8g", 0, 0.5, 0.0871], ["F", "4e", 0, 0, 0.2934]]}}, "values": {"formation_energy_eV_per_atom": -2.516, "energy_above_hull_meV_per_atom": 20, "band_gap_eV": 0.83, "gap_is_direct": false, "least_direct_gap_eV": 1.69, "density_g_per_cm3": 6.17, "volume_Å3_per_atom": 15.68, "magnetic_order": "antiferromagnetic", "kind_of_order_is_decided_in_this_method": true, "net_moment_μB_per_formula_unit": 0.0, "dimensions_of_bonding": 3, "is_polar": false, "nearest_neighbours_Å": {"Cu–O": 1.98, "Cu–F": 2.6, "Ba–O": 2.7}, "neighbours": {"Ba1": "8 O at 2.76 Å [distorted BaO₈ cube]", "Ba2": "4 O at 2.70 Å and 5 F (1 at 2.74 and 4 at 2.90 Å)", "Cu": "4 O at 1.98 Å and 1 F at 2.60 Å [CuO₄ square]", "O": "2 Cu at 1.98 Å (180° apart) and 4 Ba (2 at 2.70 and 2 at 2.76 Å)", "F": "1 Cu at 2.60 Å and 5 Ba (1 at 2.74 and 4 at 2.90 Å)"}, "shortest_distances_of_other_pairs_Å": {"Ba–Cu": 3.35, "Ba–Ba": 3.76, "Cu–Cu": 3.84}, "lowest_mixture_of_other_formulas": [{"formula": "BaCuO2", "space_group": "Cmcm", "share_of_atoms": 0.727, "formation_energy_eV_per_atom": -1.914, "structure_is_from": "the Materials Project"}, {"formula": "BaF2", "space_group": "Fm-3m", "share_of_atoms": 0.273, "formation_energy_eV_per_atom": -4.197, "structure_is_from": "the Materials Project"}], "energy_above_that_mixture_meV_per_atom": 20}, "notes_on_the_results": {"notes": ["Through its 8 O, Ba1 shares faces with 2 Ba, edges with 4 Ba and 8 Cu, and corners with 8 Ba. Through its 4 O and 5 F, Ba2 shares faces with 5 Ba and 4 Cu, edges with 4 Ba, and corners with 8 Ba and 1 Cu. Through its 4 O and 1 F, Cu shares faces with 4 Ba, edges with 4 Ba, and corners with 1 Ba and 4 Cu (Cu–O–Cu 180°).", "Occupations of the d shells' natural orbitals, out of 1 for each spin, with U = 3 eV on Cu: Cu, majority 1.00 × 3, 0.98, 0.97 and minority 1.00 × 3, 0.97, 0.46.", "The electrons with a U may settle in several states, and this is the lowest that a search found in this cell."]}, "run_times": {"relaxation_and_ground_state": ["The learned potential PET-MAD, first guess at the structure, which DFT may not use (11 atoms): 9 s on 4 vCPUs (Intel Xeon).", "r²SCAN+U single point, 10 runs: from 11 s (11 atoms, 144 k-points, light settings) to 34 s (22 atoms, 72 k-points, spin-polarised, light settings) on 4 vCPUs (AMD EPYC), summing to 3.6 min.", "r²SCAN+U single point, 6 runs (spin-polarised): from 12 s (22 atoms, 72 k-points, light settings) to 38 s (22 atoms, 100 k-points, light settings) on 16 vCPUs (AMD EPYC), summing to 2.4 min.", "r²SCAN+U search for the lowest filling of the orbitals, 3 runs (spin-polarised, light settings): from 9 s to 26 s (both of those: 11 atoms, 25 k-points) on 4 vCPUs (AMD EPYC), summing to 51 s.", "r²SCAN+U relaxation, 4 runs (spin-polarised): from 17 s (11 atoms, 256 k-points, 6 steps) to 41 s (22 atoms, 128 k-points, 5 steps) on 16 vCPUs (AMD EPYC), summing to 1.9 min.", "r²SCAN+U single point, 2 runs (11 atoms, 49 k-points, spin-polarised): 9 s each on 4 vCPUs (AMD EPYC).", "r²SCAN+U relaxation (11 atoms, 256 k-points, spin-polarised, 6 steps): 17 s on 16 vCPUs (AMD EPYC).", "r²SCAN+U single point with band energies, 3 runs (22 atoms, 128 k-points, spin-polarised): from 88 s (bands at 51 k-points) to 4.0 min (bands at 77 k-points) on 16 vCPUs, summing to 7.2 min.", "Together these used 3.4 vCPU-hours."]}}